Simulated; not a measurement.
{"formula": "LiCaGaN2", "space_group": "P2_1/c", "property": "effective masses", "method": {"name": "r²SCAN without spin–orbit coupling or phonons, as the bare bands' conductivity masses, averaged over each edge's carriers at 300 K", "program": "The DFT code and BoltzTraP2 26.3.1", "known_error": "In our tests against HSE06 with spin–orbit coupling, r²SCAN's mean masses were 8% off for the electrons of 12 semiconductors and 13% off for the holes of nine, which were mostly too light."}, "notes": ["A carrier's mass is the harmonic mean over directions.", "The distance to the next band is the least at one k-point, among the states within 0.1 eV of the edge.", "The remaining notes are on the crystal's structure and ground state.", "The gap in r²SCAN is typically 20 to 30% too narrow, by our tests."], "structure": {"cell": {"a": 5.77, "b": 6.909, "c": 5.876, "beta": 90.04}, "sites": [["Li", "4e", 0.1317, 0.105, 0.0895], ["Ca", "4e", 0.4778, 0.1269, 0.7573], ["Ga", "4e", 0.1237, 0.6402, 0.0786], ["N", "4e", 0.2209, 0.1111, 0.4299], ["N", "4e", 0.2392, 0.638, 0.402]], "relaxed_in": "r²SCAN", "starting_structure": "a calculated one from the Materials Project"}, "values": {"electron_mass_mₑ": 0.3, "electron_masses_by_direction_mₑ": {"at 3° from the normal to the bc plane": 0.26, "at 3° from c": 0.32, "along b": 0.34}, "electron_density_of_states_mass_mₑ": 0.3, "effective_density_of_conduction_states_at_300_K_per_cm3": 4e+18, "conduction_bottom_at": "Γ", "distance_to_the_next_conduction_band_eV": 0.3, "hole_mass_mₑ": 1.1, "hole_masses_by_direction_mₑ": {"at 14° from the normal to the ab plane": 0.84, "along b": 1.2, "at 14° from a": 1.4}, "hole_density_of_states_mass_mₑ": 1.6, "effective_density_of_valence_states_at_300_K_per_cm3": 5.3e+19, "valence_top_at": "Γ", "distance_to_the_next_valence_band_eV": 0.0}, "ground_state": {"method": "r²SCAN", "program": "dft", "energy_above_hull_meV_per_atom": 0, "magnetic_order": "none"}, "run_times": {"this_property": ["r²SCAN single point with band energies, 5 runs (20 atoms, 36 k-points): from 9 s (bands at 73 k-points) to 12 s (bands at 320 k-points) on 16 vCPUs (AMD EPYC), summing to 54 s.", "r²SCAN single point with band energies (20 atoms, 36 k-points, bands at 14 k-points): 10 s on 4 vCPUs (AMD EPYC).", "BoltzTraP2, band interpolation and Boltzmann transport (20 atoms, 6 bands, 602 irreducible k-points): 27 s on 4 vCPUs (Intel Xeon).", "Together these used 17 vCPU-minutes."]}}